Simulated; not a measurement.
{"formula": "KAg2SbS4", "space_group": "I-42m", "property": "Seebeck coefficient against doping and temperature", "of": {"carriers": "electrons"}, "method": {"name": "Boltzmann equation at a constant relaxation time, on HSE06's bands with spin–orbit coupling, as our own script fitted them to its levels and r²SCAN's", "program": "The DFT code and BoltzTraP2 26.3.1", "known_error": "In our tests on 16 doped crystals with gaps under 1 eV in r²SCAN, it missed 66 measured coefficients by 20 μV/K in the median, and nine in ten by under 70."}, "notes": ["BoltzTraP2 interpolated the bands from 86 k-points that symmetry leaves distinct, and misses further points near the edges by about 1 meV.", "Each mass is that of one parabolic band with as many electrons and the same conductivity or Seebeck coefficient.", "The values without an axis are for grains of all orientations side by side.", "While one sign of carrier conducts, the coefficient depends on how the relaxation time changes with energy, and not on its length. The second set of values has scattering in proportion to the density of states, which in doped crystals missed measurements by more, nearly always falling short, and sometimes had the wrong sign.", "The highest power factor is sought among the dopings of 10¹⁷ to 10²¹ per cm³ that give the coefficient the carriers' own sign, and leave the Fermi level within 0.5 eV of the gap.", "Doping only moves the Fermi level in the static crystal's bands, which is crude at 10²¹ per cm³. Phonon drag and polarons are left out, and whether the crystal can be so doped or so heated isn't calculated.", "The remaining notes are on the crystal's structure and ground state.", "r²SCAN+rVV10 puts Cu's and Ag's filled d levels too high, so such a compound's gap is typically 0.6 to 1.1 eV too narrow, and can close."], "caution": "Some of these results are doubtful; see the notes after them.", "values": {"net_doping_per_cm3": [1e+18, 1e+19, 1e+20, 1e+21], "seebeck_coefficient_microvolt_per_K": {"300 K": [-327, -147, -40, null], "600 K": [-418, -227, -78, null], "900 K": [-474, -280, -115, null]}, "seebeck_coefficient_with_scattering_by_density_of_states_microvolt_per_K": {"300 K": [-275, -105, -15, null], "600 K": [-362, -174, -34, null], "900 K": [-414, -220, -56, null]}, "seebeck_coefficient_by_axis_microvolt_per_K": {"a": {"300 K": [-327, -147, -40, null], "600 K": [-418, -226, -77, null], "900 K": [-473, -279, -112, null]}, "c": {"300 K": [-327, -147, -42, null], "600 K": [-419, -228, -82, null], "900 K": [-478, -284, -120, null]}}, "conductivity_over_relaxation_time_1e18_per_ohm_m_s": {"300 K": [0.099, 0.96, 7.8, null], "600 K": [0.091, 0.89, 7.4, null], "900 K": [0.082, 0.81, 6.7, null]}, "conductivity_over_relaxation_time_by_axis_1e18_per_ohm_m_s": {"a": {"300 K": [0.11, 1.0, 8.3, null], "600 K": [0.099, 0.96, 7.9, null], "900 K": [0.089, 0.87, 7.1, null]}, "c": {"300 K": [0.083, 0.81, 6.6, null], "600 K": [0.077, 0.75, 6.4, null], "900 K": [0.07, 0.69, 5.9, null]}}, "undoped_seebeck_coefficient_microvolt_per_K": {"600 K": -398, "900 K": -271}, "undoped_seebeck_coefficient_with_scattering_by_density_of_states_microvolt_per_K": {"600 K": -837, "900 K": -589}, "undoped_seebeck_coefficient_by_axis_microvolt_per_K": {"a": {"600 K": -339, "900 K": -229}, "c": {"600 K": -570, "900 K": -392}}, "undoped_conductivity_over_relaxation_time_1e18_per_ohm_m_s": {"600 K": 1e-05, "900 K": 0.0012}, "undoped_conductivity_over_relaxation_time_by_axis_1e18_per_ohm_m_s": {"a": {"600 K": 1.2e-05, "900 K": 0.0014}, "c": {"600 K": 7.9e-06, "900 K": 0.00095}}, "undoped_carriers_of_each_sign_per_cm3": {"600 K": 77000000000000.0, "900 K": 1e+16}, "fermi_level_above_the_conduction_band_bottom_eV": {"300 K": [-0.03, 0.05, 0.25, null], "600 K": [-0.12, 0.01, 0.24, null], "900 K": [-0.24, -0.05, 0.21, null]}, "conductivity_mass_in_electron_masses": {"300 K": [0.28, 0.29, 0.36, null], "600 K": [0.31, 0.32, 0.38, null], "900 K": [0.34, 0.35, 0.42, null]}, "seebeck_mass_in_electron_masses": {"300 K": [0.27, 0.27, 0.29, null], "600 K": [0.28, 0.28, 0.29, null], "900 K": [0.29, 0.29, 0.31, null]}, "highest_power_factor_over_relaxation_time_1e10_W_per_m_K2_s": {"300 K": 2.1, "600 K": 5.5, "900 K": 9.2}, "doping_at_that_power_factor_per_cm3": {"300 K": 1e+19, "600 K": 3e+19, "900 K": 6e+19}, "seebeck_coefficient_at_that_power_factor_microvolt_per_K": {"300 K": -134, "600 K": -140, "900 K": -150}, "gap_of_these_bands_eV": 1.28}, "structure": {"cell": {"a": 6.865, "c": 8.349}, "sites": [["K", "2a", 0, 0, 0], ["Ag", "4d", 0, 0.5, 0.25], ["Sb", "2b", 0, 0, 0.5], ["S", "8i", 0.1996, 0.1996, 0.3409]], "relaxed_in": "r²SCAN+rVV10", "starting_structure": "a measured one from the Crystallography Open Database"}, "ground_state": {"method": "r²SCAN+rVV10", "program": "dft", "energy_above_hull_meV_per_atom": 8, "magnetic_order": "none"}, "notes_on_the_results": {"notes": ["The bands are r²SCAN's, corrected by a fit to HSE06's own levels at 53 k-points. Near the edges the fit misses a point that is left out of it by about 1 meV, on average.", "The bands have a gap of 1.28 eV, against a gap of 0.62 eV in r²SCAN with spin–orbit coupling.", "Within 0.3 eV of their bottom, the conduction bands have minima at Γ (one valley).", "The undoped values hang on the gap, and the coefficient above all on the assumption that electrons and holes have the same relaxation time. At 600 and 900 K they hold only for a perfect crystal, since a real one's defects can outnumber so few carriers. At 600 K the coefficient can be tens of μV/K off, since the sums count no state over 18 kT from the Fermi level. At 300 K the gap is too wide for the sums to give them.", "A null Seebeck coefficient at one doping is where the Fermi level would lie over 0.5 eV beyond the gap, which wasn't calculated."]}, "run_times": {"this_property": ["r²SCAN single point, 2 runs (8 atoms): 14 s (75 k-points) and 22 s (192 k-points) on 4 vCPUs (Intel Xeon).", "r²SCAN single point with band energies, 2 runs (8 atoms, 5×5×5 k-mesh): 11 s (bands at 6 k-points) and 28 s (bands at 66 k-points) on 4 vCPUs (Intel Xeon).", "r²SCAN+SOC single point with band energies, 5 runs (8 atoms, 5×5×5 k-mesh): from 7 s (bands at 5 k-points) to 16 s (bands at 71 k-points) on 16 vCPUs (AMD EPYC), summing to 55 s.", "Gaussian-process model of a hybrid's correction to the bands, 3 runs: 1 to 2 s each on 4 vCPUs (AMD EPYC), summing to 4 s.", "HSE06+SOC single point with band energies, 2 runs (8 atoms, 16 k-points, light settings): 79 s (bands at 20 k-points) and 2.1 min (bands at 28 k-points) on 16 vCPUs (AMD EPYC).", "BoltzTraP2, band interpolation and Boltzmann transport (8 atoms, 6 bands, 86 irreducible k-points): 5 s on 4 vCPUs (AMD EPYC).", "BoltzTraP2, band interpolation and search for valleys (8 atoms, 6 bands, 86 irreducible k-points): 3 s on 4 vCPUs (AMD EPYC).", "Together these used 75 vCPU-minutes."]}}